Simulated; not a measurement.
{"material": "amorphous SiO₂/largely crystalline HfO₂ with an oxide layer of Tc", "family": "dipole layers between amorphous silica and largely crystalline hafnia", "design": {"dopant": "Tc", "codopant": null, "share": 50}, "added_cations_1e14_per_cm2": {"Tc": 7.26}, "method": "Learned potentials made this structure. NEP89 quenched the two films, and PET-MAD relaxed them, and then, with every mass set to 25 u, melted the middle of the stack at 5000 K, held it at 3200 K for 4.5 ps, cooled it to 1400 K in 9 ps and then to 100 K, and relaxed it. r²SCAN at 500 eV (PAW, Γ point, dipole correction) then relaxed it for up to 12 steps, towards 0.12 eV/Å. Atoms tagged 0 stayed where the potentials put them, and those tagged 2 moved as one body. The undoped stacks' and crystalline oxides' values were calculated beforehand in the DFT code, with the same PAW files. A threshold shift is the vacuum step of a blank, which is the same stack with a layer of HfO₂, less this stack's. In trials with Tc alone, no chain of bonds joined the silica to the hafnia in 8 of 11 cells. The shift of such a cell is that of two separate faces with the oxide between them, and not of a bonded gate stack.", "check_against_measurements": "This method missed its check: for six elements, differences between mean shifts were 0.32 V off, where 0.25 was allowed and predicting no change gives 0.44. That supports a large change's direction, and not its size. The other quantities are unchecked. No measured shift was compared for Tc.", "limits": "There is no silicon channel, gate metal or fixed charge, and the layer was put at the interface by hand. The potentials have no explicit long-range electrostatics. PET-MAD's energies favour large dipoles more than r²SCAN's do, so it probably exaggerates differences between layers. The slab's free faces can set its gap. The melt's height is fixed by an assumed volume for each oxide, which the added thickness mostly repeats.", "note": "This is one small glass. Its step scatters from glass to glass by 0.6 to 1.2 V, depending on the layer, so only the mean of many is a prediction. A state's shares are as the DFT code divides it among the atoms, and another division would give other shares.", "zero_of_the_shifts": "The blank only adds HfO₂ to HfO₂, which should shift nothing, yet its vacuum step lies 0.26 ± 0.05 V from that of the stack with no layer, for an unknown cause. So the zero of these shifts is unsure by about that much, and those from the blank were mostly more negative than the measured ones.", "r2SCAN": {"vacuum_step_hafnia_less_silica_eV": 0.308, "slab_gap_eV": 0.569, "highest_filled_state_shares": {"O": 0.95, "Si": 0.0, "Hf": 0.05, "Tc": 0.0}, "lowest_empty_state_shares": {"O": 0.47, "Si": 0.01, "Hf": 0.0, "Tc": 0.52}, "threshold_shift_V": -2.13, "largest_force_left_eV_per_angstrom": 0.47, "dopants": {"Tc": {"effective_coordination_number": 3.85, "oxygen_bond_angstrom": 1.718, "share_of_its_oxygens_on_Si": 0.13, "share_of_its_oxygens_on_Hf": 0.16}}, "Si_O_Si_bridges": 46, "oxygens_on_one_Si": 4, "O_O_bonds": 0}, "structure_from_the_learned_potentials": {"cell_angstrom": [10.5, 10.5, 32.0], "elements": "O O Si O O O O O O Si Si Si Si O O Si O Si O O O Si Si O O Si O O Si O O O O Si O Si Si O O Si O O O O O O O O Si O O O Si O O O O Si Si Si Si O Si Si O O O O O Si O O Hf O O Hf O Hf Hf O O O Hf Hf O O Hf O Hf O Hf O O O Hf O Hf O O O O O Hf O O O O O O O O O O O O O O O O Hf O O Hf Hf O O O Hf O O Hf Hf O O O Hf O O Hf Hf O Hf Hf Hf O O Tc O O O Tc O O O O O O Tc O Tc O O O O O O O O Tc O O O O O Tc O O Tc O Tc", "tags": "110010010100100011101110111010101001111001101001011001010110000100111010212121212121211122222212111112212222111211112111111211222211222212212122111111111111111111111111111111111111", "positions_angstrom": [[8.727, 2.687, 12.495], [4.478, 8.456, 9.714], [0.344, 5.976, 6.008], [9.718, 9.804, 5.197], [4.824, 1.703, 9.941], [4.152, 6.838, 7.695], [7.251, 0.693, 5.081], [0.765, 2.997, 12.081], [0.529, 8.757, 7.315], [6.9, 9.852, 12.469], [0.458, 9.596, 8.687], [3.5, 6.407, 6.268], [5.388, 5.239, 11.58], [6.832, 5.11, 6.558], [0.654, 3.058, 7.74], [5.507, 4.121, 6.426], [6.904, 10.477, 9.543], [9.441, 8.643, 11.064], [7.892, 5.588, 8.954], [6.113, 8.684, 7.7], [1.999, 2.307, 9.907], [5.38, 3.189, 9.454], [8.294, 5.713, 10.523], [4.323, 5.068, 5.811], [0.373, 8.707, 11.836], [1.734, 9.436, 11.318], [5.134, 4.328, 12.888], [5.189, 3.599, 7.934], [0.661, 2.082, 9.014], [5.562, 2.706, 5.554], [6.968, 5.517, 11.426], [8.28, 10.356, 7.284], [6.548, 0.847, 11.929], [6.818, 10.139, 7.967], [4.544, 0.043, 5.164], [1.983, 2.067, 11.526], [4.255, 3.108, 13.445], [6.91, 9.816, 14.11], [9.63, 9.282, 9.577], [5.759, 1.071, 5.718], [3.595, 9.379, 7.315], [4.539, 6.597, 11.658], [6.929, 2.736, 9.926], [9.48, 6.137, 6.938], [3.313, 2.552, 12.274], [8.721, 3.647, 7.288], [3.735, 7.748, 5.306], [1.709, 9.277, 9.69], [0.486, 8.895, 5.681], [9.881, 2.25, 10.022], [8.905, 7.152, 10.857], [1.92, 6.02, 6.486], [4.563, 8.34, 8.119], [9.453, 4.664, 10.933], [1.916, 9.595, 5.236], [4.824, 4.425, 10.306], [0.292, 7.362, 5.112], [4.464, 8.163, 11.301], [6.355, 1.25, 10.38], [8.717, 0.44, 5.812], [3.476, 9.358, 5.687], [0.119, 4.393, 5.529], [10.071, 3.192, 6.523], [9.809, 3.16, 11.372], [9.642, 1.796, 5.811], [0.574, 0.648, 8.311], [3.079, 8.753, 11.885], [1.708, 0.493, 11.779], [6.042, 2.194, 16.654], [8.234, 5.179, 7.425], [5.772, 8.855, 11.933], [5.866, 0.78, 7.314], [6.641, 5.916, 25.392], [2.062, 8.899, 14.777], [4.892, 7.03, 25.102], [6.842, 6.78, 21.452], [6.64, 4.543, 26.865], [4.895, 4.318, 22.759], [1.393, 3.253, 26.493], [4.849, 6.122, 17.558], [3.143, 4.544, 26.863], [6.643, 0.416, 23.291], [8.392, 8.503, 26.488], [6.64, 1.692, 21.681], [1.394, 9.758, 24.906], [1.323, 5.505, 21.308], [10.1, 1.632, 21.554], [8.308, 0.344, 21.299], [3.141, 5.916, 25.39], [3.141, 9.793, 26.864], [10.142, 0.67, 25.388], [10.142, 4.546, 26.865], [3.142, 2.103, 26.919], [6.642, 7.353, 26.917], [1.413, 9.443, 22.713], [1.393, 4.507, 24.909], [10.148, 6.876, 21.515], [1.36, 8.001, 21.234], [6.616, 3.138, 23.106], [3.746, 0.721, 16.239], [1.41, 0.297, 21.296], [8.39, 4.508, 24.91], [8.392, 3.252, 26.492], [10.111, 5.635, 23.24], [10.142, 2.105, 26.917], [3.141, 7.352, 26.915], [4.892, 1.781, 25.102], [10.142, 7.356, 26.916], [10.368, 1.497, 19.412], [2.851, 1.604, 19.381], [10.156, 8.373, 23.008], [8.39, 9.757, 24.904], [3.348, 8.352, 22.63], [10.123, 0.374, 23.21], [4.679, 8.067, 14.458], [1.367, 2.768, 21.34], [8.391, 7.032, 25.101], [8.403, 5.525, 21.25], [8.34, 2.798, 21.265], [8.406, 4.216, 22.793], [4.945, 5.912, 21.37], [3.179, 3.149, 23.021], [3.133, 1.689, 21.54], [6.641, 0.667, 25.392], [4.924, 2.869, 21.258], [1.421, 9.881, 18.377], [10.141, 9.796, 26.858], [1.393, 8.503, 26.489], [4.891, 9.754, 24.908], [1.393, 1.784, 25.102], [8.406, 9.474, 22.723], [1.357, 4.177, 22.809], [4.893, 4.505, 24.907], [6.643, 2.103, 26.918], [6.642, 9.794, 26.864], [4.892, 8.5, 26.491], [3.11, 5.66, 23.207], [8.392, 1.784, 25.101], [3.141, 0.667, 25.393], [2.955, 6.704, 21.41], [1.391, 7.033, 25.1], [4.873, 9.637, 22.84], [10.141, 5.918, 25.393], [4.893, 3.252, 26.49], [5.232, 9.892, 18.755], [10.424, 6.671, 16.596], [1.357, 1.044, 18.598], [3.286, 5.067, 19.551], [10.014, 3.957, 14.79], [3.542, 3.468, 14.87], [7.397, 8.618, 15.434], [6.349, 8.499, 16.808], [0.374, 4.37, 18.077], [7.629, 7.105, 14.771], [6.453, 8.392, 22.648], [5.149, 1.89, 14.142], [6.287, 7.471, 19.399], [9.932, 5.773, 17.946], [2.755, 6.296, 15.315], [4.98, 8.267, 18.526], [8.711, 1.574, 15.162], [6.706, 5.671, 23.231], [3.764, 7.846, 19.697], [8.454, 8.051, 21.237], [3.139, 0.405, 23.247], [3.712, 8.37, 17.098], [10.104, 3.082, 23.062], [1.299, 1.728, 17.07], [3.263, 7.894, 15.385], [3.805, 3.383, 17.299], [8.293, 5.36, 17.769], [7.293, 3.881, 14.719], [8.875, 9.136, 15.992], [8.373, 9.45, 11.966], [4.445, 4.654, 18.364], [5.855, 4.096, 19.062], [10.154, 6.755, 19.409], [8.694, 3.037, 14.334], [4.933, 0.363, 21.288], [4.537, 2.157, 15.923]]}, "structure_after_r2SCAN": {"cell_angstrom": [10.5, 10.5, 32.0], "elements": "O O Si O O O O O O Si Si Si Si O O Si O Si O O O Si Si O O Si O O Si O O O O Si O Si Si O O Si O O O O O O O O Si O O O Si O O O O Si Si Si Si O Si Si O O O O O Si O O Hf O O Hf O Hf Hf O O O Hf Hf O O Hf O Hf O Hf O O O Hf O Hf O O O O O Hf O O O O O O O O O O O O O O O O Hf O O Hf Hf O O O Hf O O Hf Hf O O O Hf O O Hf Hf O Hf Hf Hf O O Tc O O O Tc O O O O O O Tc O Tc O O O O O O O O Tc O O O O O Tc O O Tc O Tc", "tags": "110010010100100011101110111010101001111001101001011001010110000100111010212121212121211122222212111112212222111211112111111211222211222212212122111111111111111111111111111111111111", "positions_angstrom": [[8.706, 2.589, 12.484], [4.455, 8.466, 9.707], [0.344, 5.976, 6.008], [9.718, 9.804, 5.197], [4.782, 1.676, 9.908], [4.152, 6.838, 7.695], [7.251, 0.693, 5.081], [0.734, 3.024, 12.067], [0.529, 8.757, 7.315], [6.834, 9.82, 12.464], [0.458, 9.596, 8.687], [3.5, 6.407, 6.268], [5.327, 5.249, 11.556], [6.832, 5.11, 6.558], [0.654, 3.058, 7.74], [5.507, 4.121, 6.426], [6.894, 10.475, 9.542], [9.408, 8.656, 11.063], [7.895, 5.592, 8.949], [6.113, 8.684, 7.7], [1.987, 2.329, 9.908], [5.346, 3.17, 9.454], [8.255, 5.727, 10.528], [4.323, 5.068, 5.811], [0.335, 8.741, 11.834], [1.7, 9.459, 11.322], [5.121, 4.352, 12.879], [5.189, 3.599, 7.934], [0.655, 2.084, 9.015], [5.562, 2.706, 5.554], [6.893, 5.58, 11.377], [8.28, 10.356, 7.284], [6.455, 0.81, 11.924], [6.818, 10.139, 7.967], [4.544, 0.043, 5.164], [1.957, 2.094, 11.53], [4.215, 3.164, 13.458], [6.769, 9.814, 14.101], [9.62, 9.287, 9.571], [5.759, 1.071, 5.718], [3.595, 9.379, 7.315], [4.43, 6.577, 11.614], [6.885, 2.722, 9.948], [9.48, 6.137, 6.938], [3.282, 2.574, 12.293], [8.721, 3.647, 7.288], [3.735, 7.748, 5.306], [1.696, 9.28, 9.696], [0.486, 8.895, 5.681], [9.869, 2.254, 10.011], [8.903, 7.153, 10.854], [1.92, 6.02, 6.486], [4.563, 8.34, 8.119], [9.364, 4.644, 10.976], [1.916, 9.595, 5.236], [4.771, 4.396, 10.302], [0.292, 7.362, 5.112], [4.412, 8.15, 11.29], [6.306, 1.23, 10.377], [8.717, 0.44, 5.812], [3.476, 9.358, 5.687], [0.119, 4.393, 5.529], [10.071, 3.192, 6.523], [9.769, 3.143, 11.376], [9.642, 1.796, 5.811], [0.574, 0.648, 8.311], [3.048, 8.779, 11.877], [1.677, 0.519, 11.767], [5.982, 2.104, 16.669], [8.234, 5.179, 7.425], [5.744, 8.782, 11.926], [5.866, 0.78, 7.314], [6.206, 6.344, 25.424], [1.74, 8.956, 14.574], [4.458, 7.458, 25.133], [6.401, 7.196, 21.472], [6.205, 4.971, 26.896], [4.462, 4.743, 22.789], [0.959, 3.681, 26.524], [4.377, 6.263, 17.529], [2.708, 4.972, 26.894], [6.213, 0.843, 23.312], [7.958, 8.931, 26.52], [6.217, 2.131, 21.71], [0.96, 10.186, 24.937], [0.947, 5.954, 21.322], [9.674, 2.068, 21.579], [7.884, 0.775, 21.327], [2.706, 6.344, 25.421], [2.707, 10.221, 26.896], [9.708, 1.098, 25.42], [9.707, 4.974, 26.896], [2.708, 2.531, 26.95], [6.208, 7.781, 26.948], [0.957, 9.907, 22.761], [0.959, 4.935, 24.94], [9.715, 7.325, 21.554], [0.929, 8.456, 21.305], [6.186, 3.57, 23.132], [3.626, 0.814, 16.244], [0.979, 0.738, 21.32], [7.956, 4.936, 24.941], [7.958, 3.68, 26.523], [9.69, 6.066, 23.251], [9.708, 2.532, 26.948], [2.707, 7.78, 26.946], [4.458, 2.209, 25.133], [9.708, 7.784, 26.948], [9.968, 1.862, 19.423], [2.45, 1.956, 19.424], [9.697, 8.809, 23.032], [7.956, 10.185, 24.936], [2.925, 8.812, 22.689], [9.698, 0.805, 23.226], [4.322, 8.079, 14.438], [0.94, 3.214, 21.361], [7.957, 7.46, 25.132], [7.974, 5.959, 21.267], [7.914, 3.237, 21.288], [7.981, 4.648, 22.816], [4.477, 6.337, 21.347], [2.752, 3.592, 23.045], [2.705, 2.128, 21.58], [6.207, 1.095, 25.423], [4.502, 3.316, 21.277], [1.036, 10.147, 18.581], [9.707, 10.224, 26.889], [0.959, 8.931, 26.52], [4.457, 10.182, 24.939], [0.959, 2.212, 25.133], [7.952, 9.902, 22.744], [0.926, 4.616, 22.832], [4.458, 4.933, 24.938], [6.208, 2.531, 26.949], [6.208, 10.222, 26.895], [4.458, 8.928, 26.522], [2.693, 6.097, 23.26], [7.957, 2.212, 25.132], [2.707, 1.095, 25.424], [2.531, 7.188, 21.536], [0.957, 7.461, 25.131], [4.451, 10.1, 22.881], [9.706, 6.346, 25.424], [4.458, 3.68, 26.522], [4.704, 10.072, 18.718], [11.021, 7.468, 16.86], [0.968, 1.322, 18.68], [2.981, 4.967, 19.503], [10.065, 3.642, 14.815], [3.52, 3.552, 14.873], [7.093, 8.572, 15.434], [5.951, 8.638, 16.735], [0.201, 4.969, 18.01], [7.166, 7.075, 14.701], [5.988, 8.825, 22.622], [5.096, 1.948, 14.169], [5.808, 7.705, 19.316], [10.002, 6.496, 17.838], [2.367, 6.329, 15.122], [4.471, 8.447, 18.475], [8.479, 1.429, 15.129], [6.258, 6.106, 23.228], [3.228, 8.017, 19.59], [8.006, 8.472, 21.248], [2.704, 0.853, 23.269], [3.312, 8.51, 16.974], [9.676, 3.513, 23.082], [0.953, 1.89, 17.1], [2.856, 7.923, 15.281], [3.77, 3.371, 17.297], [8.448, 6.35, 17.129], [7.357, 3.903, 14.715], [8.602, 8.959, 16.014], [8.316, 9.445, 11.958], [4.196, 4.768, 18.367], [5.658, 4.458, 19.117], [9.815, 7.245, 19.421], [8.648, 2.899, 14.338], [4.506, 0.802, 21.307], [4.478, 2.209, 15.945]]}, "run_times": ["melt and quench of 2 cells with the learned potential PET-MAD, 64 runs (180 atoms): 2,883 to 8,793 s each on 4 vCPUs (AMD EPYC, Intel Xeon).", "r²SCAN relaxation, 114 runs (180 atoms): 167 to 1,161 s each on 16 vCPUs (AMD EPYC, Intel Xeon).", "HSE06 single point, 4 runs (180 atoms): 916 to 1,909 s each on 16 vCPUs (AMD EPYC, Intel Xeon).", "r²SCAN relaxation (180 atoms): 895 s on 16 vCPUs (AMD EPYC)."]}